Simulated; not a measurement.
{"formula": "SrRh4Si3", "space_group": "P4/mmm", "property": "shifts of the vibrations at Γ with pressure", "method": {"name": "harmonic modes at Γ, from force constants by perturbation theory in r²SCAN, in cells with 2% less and more volume, with the shape and atoms relaxed", "program": "The DFT code, with our own scripts for the modes and their slopes", "known_error": "In our only test on a metal, Sb, the slope was nearly twice the measured one, while in 14 insulators without moments, half of 62 measured slopes, all under 10 cm⁻¹ per GPa, were met within 0.4."}, "notes": ["A Grüneisen parameter is −d ln ν/d ln V, and a slope is that times the frequency over the bulk modulus, both at zero pressure and 0 K.", "In our tests, two codes' Grüneisen parameters differed by up to 0.15 for lines above 170 cm⁻¹, and mostly by up to 0.4 for those from 90 to 150, and none under 90 was compared. For a line near 90 cm⁻¹ that pressure softens fast, they were −5.9 and −4.4.", "In our tests on 20 non-magnetic metals in r²SCAN, 1.5 times the k-points along each axis changed the highest line's Grüneisen parameter by 3% or less in 18, and by 10 and 14% in the other two.", "The k-points can move a metal's low modes far: in our tests a denser mesh raised one by half in one metal, and made a large imaginary one real in another."], "caution": "Some of these results are doubtful; see the notes after them.", "structure": {"cell": {"a": 4.05, "c": 8.101}, "sites": [["Sr", "1a", 0, 0, 0], ["Rh", "4i", 0, 0.5, 0.327], ["Si", "1b", 0, 0, 0.5], ["Si", "2h", 0.5, 0.5, 0.1839]], "relaxed_in": "r²SCAN", "starting_structure": "a calculated one from the Alexandria database"}, "values": {"highest_mode_slope_cm-1_per_GPa": 2.8, "highest_mode_gruneisen_parameter": 0.71, "least_gruneisen_parameter_of_modes_from_50_cm-1": 0.61, "modes": [{"frequency_cm-1": 93, "symmetry": "Eg", "allowed_in": "Raman", "gruneisen_parameter": 1.9, "slope_cm-1_per_GPa": 1.9, "kinetic_energy_and_motion": "Rh 91%"}, {"frequency_cm-1": 132, "symmetry": "Eu", "allowed_in": "infrared", "gruneisen_parameter": 2.5, "slope_cm-1_per_GPa": 3.5, "kinetic_energy_and_motion": "Sr 80%, Rh 17%"}, {"frequency_cm-1": 149, "symmetry": "A2u", "allowed_in": "infrared", "gruneisen_parameter": 2.6, "slope_cm-1_per_GPa": 4.0, "kinetic_energy_and_motion": "Sr 85%"}, {"frequency_cm-1": 149, "symmetry": "B2u", "allowed_in": "neither Raman nor infrared", "gruneisen_parameter": 1.0, "slope_cm-1_per_GPa": 1.5, "kinetic_energy_and_motion": "Rh 100%"}, {"frequency_cm-1": 169, "symmetry": "A1g", "allowed_in": "Raman", "gruneisen_parameter": 1.4, "slope_cm-1_per_GPa": 2.5, "kinetic_energy_and_motion": "Rh 80%, Si 20%"}, {"frequency_cm-1": 191, "symmetry": "Eu", "allowed_in": "infrared", "gruneisen_parameter": 0.68, "slope_cm-1_per_GPa": 1.4, "kinetic_energy_and_motion": "Rh 74%, Si 23%"}, {"frequency_cm-1": 209, "symmetry": "Eg", "allowed_in": "Raman", "gruneisen_parameter": 0.93, "slope_cm-1_per_GPa": 2.0, "kinetic_energy_and_motion": "Rh 90%"}, {"frequency_cm-1": 211, "symmetry": "B1g", "allowed_in": "Raman", "gruneisen_parameter": 0.85, "slope_cm-1_per_GPa": 1.9, "kinetic_energy_and_motion": "Rh 100%"}, {"frequency_cm-1": 331, "symmetry": "A1g", "allowed_in": "Raman", "gruneisen_parameter": 1.21, "slope_cm-1_per_GPa": 4.2, "kinetic_energy_and_motion": "Si 80%, Rh 20%"}, {"frequency_cm-1": 340, "symmetry": "Eu", "allowed_in": "infrared", "gruneisen_parameter": 1.05, "slope_cm-1_per_GPa": 3.7, "kinetic_energy_and_motion": "Si 82%, Rh 18%; stretches Rh–Si"}, {"frequency_cm-1": 342, "symmetry": "A2u", "allowed_in": "infrared", "gruneisen_parameter": 0.87, "slope_cm-1_per_GPa": 3.1, "kinetic_energy_and_motion": "Si 85%; stretches Rh–Si"}, {"frequency_cm-1": 365, "symmetry": "A2u", "allowed_in": "infrared", "gruneisen_parameter": 0.65, "slope_cm-1_per_GPa": 2.5, "kinetic_energy_and_motion": "Si 100%; stretches Rh–Si"}, {"frequency_cm-1": 374, "symmetry": "Eu", "allowed_in": "infrared", "gruneisen_parameter": 0.61, "slope_cm-1_per_GPa": 2.4, "kinetic_energy_and_motion": "Si 78%, Rh 21%; stretches Rh–Si"}, {"frequency_cm-1": 377, "symmetry": "Eg", "allowed_in": "Raman", "gruneisen_parameter": 0.71, "slope_cm-1_per_GPa": 2.8, "kinetic_energy_and_motion": "Si 80%, Rh 20%; stretches Rh–Si"}], "bulk_modulus_GPa": 96, "percent_change_of_axes_for_1_percent_of_volume": {"a": 0.17, "c": 0.67}}, "ground_state": {"method": "r²SCAN", "program": "dft", "energy_above_hull_meV_per_atom": 28, "magnetic_order": "none"}, "notes_on_the_results": {"notes": ["If it's really a metal, free electrons largely hide the infrared lines.", "A separate calculation of its harmonic spectrum, by frozen waves, found no imaginary mode at its own wavevectors."]}, "run_times": {"this_property": ["r²SCAN relaxation in a fixed cell, 5 runs (8 atoms, 648 k-points): from 6 s (1 step) to 10 s (4 steps) on 16 vCPUs, summing to 42 s.", "r²SCAN DFPT Γ-point phonons with their ground state, 3 runs (8 atoms, 648 k-points): 3.5 to 6.5 min each on 16 vCPUs, summing to 14 min.", "Together these used 4.0 vCPU-hours."]}}